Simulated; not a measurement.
{"formula": "Ir3Ge7", "space_group": "Im-3m", "property": "Seebeck coefficient against doping and temperature", "of": {"carriers": "holes"}, "method": {"name": "Boltzmann equation at a constant relaxation time, on r²SCAN's bands with spin–orbit coupling", "program": "The DFT code and BoltzTraP2 26.3.1", "known_error": "In our tests on six undoped semimetals at 300 K, it had the wrong sign in four, and missed the measured coefficients by 9 to 177 μV/K. In later tests with the DFT code on ScAs and WSi₂, whose bands overlap by over 1 eV, it had the right signs, and missed their small coefficients by up to 7 μV/K. Our only test on a doped crystal whose bands overlap by over 0.1 eV in r²SCAN was Cu₃SbSe₄, which is really a semiconductor, and there it missed measured coefficients by up to 340 μV/K."}, "notes": ["BoltzTraP2 interpolated the bands from 438 k-points that symmetry leaves distinct, and misses further points near the edges by about 1 meV.", "Each mass is that of one parabolic band with as many holes and the same conductivity or Seebeck coefficient. Those are of the holes alone, and count the undoped crystal's own among them.", "While one sign of carrier conducts, the coefficient depends on how the relaxation time changes with energy, and not on its length. The second set of values has scattering in proportion to the density of states, which in doped crystals missed measurements by more, nearly always falling short, and sometimes had the wrong sign. Among undoped semimetals it had the measured sign in CoSi, NbP, NbAs, TaAs and ScAs, but on r²SCAN's bands not in Fe₂VAl.", "Doping only moves the Fermi level in the static crystal's bands, which is crude at 10²¹ per cm³. Phonon drag and polarons are left out, and whether the crystal can be so doped or so heated isn't calculated."], "caution": "Some of these results are doubtful; see the notes after them.", "structure": {"cell": {"a": 8.704}, "sites": [["Ir", "12e", 0.3398, 0, 0], ["Ge", "12d", 0.25, 0, 0.5], ["Ge", "16f", 0.1673, 0.1673, 0.1673]], "relaxed_in": "r²SCAN", "starting_structure": "a calculated one from the Materials Project"}, "values": {"net_doping_per_cm3": [1e+18, 1e+19, 1e+20, 1e+21], "seebeck_coefficient_microvolt_per_K": {"300 K": [38, 38, 38, 23], "600 K": [43, 43, 46, 39], "900 K": [33, 33, 36, 44]}, "seebeck_coefficient_with_scattering_by_density_of_states_microvolt_per_K": {"300 K": [-16, -16, -18, -41], "600 K": [-16, -17, -20, -36], "900 K": [-9, -9, -12, -23]}, "conductivity_over_relaxation_time_1e18_per_ohm_m_s": {"300 K": [46, 47, 50, 74], "600 K": [46, 46, 48, 66], "900 K": [49, 49, 50, 62]}, "undoped_seebeck_coefficient_microvolt_per_K": {"300 K": 38, "600 K": 43, "900 K": 33}, "undoped_seebeck_coefficient_with_scattering_by_density_of_states_microvolt_per_K": {"300 K": -16, "600 K": -16, "900 K": -9}, "undoped_conductivity_over_relaxation_time_1e18_per_ohm_m_s": {"300 K": 46, "600 K": 46, "900 K": 49}, "undoped_carriers_of_each_sign_per_cm3": {"300 K": 3e+20, "600 K": 3.8e+20, "900 K": 5.1e+20}, "fermi_level_below_the_valence_band_top_eV": {"300 K": [0.3, 0.3, 0.32, 0.4], "600 K": [0.28, 0.28, 0.29, 0.38], "900 K": [0.26, 0.26, 0.27, 0.36]}, "conductivity_mass_in_electron_masses": {"300 K": [0.31, 0.31, 0.33, 0.54], "600 K": [0.42, 0.43, 0.44, 0.65], "900 K": [0.59, 0.59, 0.61, 0.79]}, "seebeck_mass_in_electron_masses": {"300 K": [1.3, 1.3, 1.3, 1.3], "600 K": [1.3, 1.3, 1.3, 1.3], "900 K": [1.3, 1.3, 1.3, 1.3]}, "highest_power_factor_over_relaxation_time_1e10_W_per_m_K2_s": {"300 K": 7.3, "600 K": 12, "900 K": 12}, "doping_at_that_power_factor_per_cm3": {"300 K": 2e+20, "600 K": 4e+20, "900 K": 1e+21}, "seebeck_coefficient_at_that_power_factor_microvolt_per_K": {"300 K": 37, "600 K": 47, "900 K": 44}, "overlap_of_these_bands_eV": 0.72}, "ground_state": {"method": "r²SCAN", "program": "dft", "energy_above_hull_meV_per_atom": 10, "magnetic_order": "none"}, "notes_on_the_results": {"notes": ["The undoped crystal's own electrons and holes change the coefficient by 10 μV/K or more up to 10²¹ per cm³ at 300 K, up to 10²¹ at 600 K and up to 10²¹ at 900 K, and the second set's often at heavier doping and lower temperature too. Those values hang on the overlap, and on giving electrons and holes the same relaxation time. HSE06 gives these bands no gap.", "The bands have an overlap of 0.72 eV, against an overlap of 0.47 eV without spin–orbit coupling. A narrow gap or an overlap can change much with the method, and these results with it.", "Within 0.3 eV of their top, the valence bands have maxima at Γ (one valley) and at a point near k = (0.5, 0.5, 0.17) (12 valleys, 0.24 eV lower). Here k is in the reciprocal axes of the conventional cell. Valleys with a barrier of under 15 meV between them count as one.", "If the real crystal has a gap, even HSE06 may leave it too narrow or closed, since the structure was relaxed without one, which can move the bonds that set it.", "The undoped values hang on the overlap, and the coefficient above all on the assumption that electrons and holes have the same relaxation time. At 300, 600 and 900 K the two sets disagree even in its sign, so the bands alone don't settle it.", "The highest power factor is sought among the dopings of 10¹⁷ to 10²¹ per cm³ that give the coefficient the carriers' own sign, and leave the Fermi level within 0.5 eV of the overlap. At 300, 600 and 900 K its coefficient is under 100 μV/K in size, so the carriers' own conduction of heat would leave a poor thermoelectric.", "The remaining notes are on the crystal's structure and ground state.", "Spin–orbit coupling takes the ground state's density of states at the Fermi level from 0.07 to 0.13 per eV per atom."]}, "run_times": {"this_property": ["r²SCAN+SOC single point with band energies, 6 runs (20 atoms, 6×6×6 k-mesh): from 27 s (bands at 10 k-points) to 2.0 min (bands at 105 k-points) on 16 vCPUs (AMD EPYC), summing to 9.1 min.", "BoltzTraP2, band interpolation and Boltzmann transport (20 atoms, 13 bands, 438 irreducible k-points): 7 s on 4 vCPUs (Intel Xeon).", "BoltzTraP2, band interpolation and search for valleys (20 atoms, 13 bands, 438 irreducible k-points): 6 s on 4 vCPUs (Intel Xeon).", "Together these used 2.4 vCPU-hours."]}}